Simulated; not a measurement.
{"formula": "CaAu8Al2", "space_group": "C2/m", "property": "optical response and colour of a metal", "method": {"name": "r²SCAN", "program": "dft", "known_error": "In our tests on 21 metals, its reflectance near 633 nm missed the measured one by 4 percentage points in the median, but by 19 to 28 in copper, TiN and AuAl₂, and in an earlier test by 38 in VN."}, "notes": ["The spectrum is that of independent particles, without local fields or spin–orbit coupling. The free electrons' damping isn't calculated, but taken as 0.1 eV. The transitions between bands are smeared by 0.1 eV, and their lifetimes, which would smooth peaks and dips, are left out.", "A reflectance is a flat surface's at normal incidence, and the colour is that of its mirror reflection in daylight. They and ε are means over polarisations. The film is free-standing and has that mean ε, and the sunlight is AM1.5G. The sphere is far smaller than the wavelength, and a value for a range is a mean over photon energy.", "r²SCAN puts the filled d bands of Au too high, so any transitions from them begin too low, in a true metal by some tenths of an eV.", "The lowest plasmon is taken as the first energy at which ε₁ rises through zero with an ε₂ under 2, or under 5 if that zero is sharp."], "structure": {"cell": {"a": 14.185, "b": 4.17, "c": 7.682, "beta": 116.83}, "sites": [["Ca", "2a", 0, 0, 0], ["Au", "4i", 0.1003, 0, 0.4742], ["Au", "4i", 0.1862, 0, 0.8945], ["Au", "4i", 0.3303, 0, 0.6922], ["Au", "4i", 0.4603, 0, 0.2699], ["Al", "4i", 0.2792, 0, 0.2912]], "relaxed_in": "r²SCAN", "starting_structure": "a calculated one from the Alexandria database"}, "values": {"unscreened_plasma_energy_of_free_electrons_eV": 5.22, "least_unscreened_plasma_energy_over_polarisations_eV": 3.92, "polarisation_of_plasmon_and_onset": "in the direction in which the crystal conducts best", "lowest_plasmon_eV": null, "interband_onset_eV": null, "reflectance_percent": {"450 nm": 63, "550 nm": 69, "633 nm": 70, "650 nm": 70}, "permittivity_at_633_nm": {"ε1": -14, "ε2": 21}, "interband_ε2": {"0.5 eV": 60, "0.75 eV": 65, "1 eV": 54, "1.25 eV": 36, "1.5 eV": 28, "2 eV": 19, "3 eV": 8.1, "5 eV": 4.8}, "plasmonic_quality_−ε1/ε2_at_633_nm": 0.68, "colour_CIELAB": {"L*": 86, "a*": -1, "b*": 4, "C*": 4}, "sunlight_absorbed_by_an_opaque_piece_percent": 30, "daylight_through_a_10_nm_film_percent": 23, "width_of_hyperbolic_range_eV": 0.0, "absorption_of_a_small_sphere_in_water_um2_per_um3": {"400 to 700 nm": 18, "700 to 1350 nm": 3.6}, "mean_interband_ε2_from_800_to_2500_nm": 49}, "ground_state": {"method": "r²SCAN", "program": "dft", "energy_above_hull_meV_per_atom": 39, "magnetic_order": "none"}, "notes_on_the_results": {"notes": ["The free electrons' plasma energy is 5.22 eV (6.5 along b, 4.9 at 7° from a and 3.9 nearly perpendicular to the ab plane). The plasmon is given for light polarised in the direction in which the crystal conducts best. That polarisation's ε₁ first rises through zero at 8.85 eV, but with an ε₂ of 2.9 that is too damped to count as a plasmon. With such a loss a zero counts only if its width is under a fifth of its energy, and this one's width is more than that energy. That polarisation has no plasmon up to 22 eV.", "For light polarised in the direction in which the crystal conducts best, the ε₂ of the transitions between bands is already over 1 at 0.3 eV, the lowest energy that is looked at, so no onset is given.", "At 633 nm, depending on the polarisation, the reflectance runs from 65 to 75%, a contrast of 10 points.", "The absorption of a small sphere of it in water has no strong, clear peak between 0.5 and 5 eV, but rises to 85 μm² per μm³ by 5 eV. The sphere's plasmon needs ε₁ near −3.5 and a small ε₂.", "From 6.52 eV to 7.10 eV, ε₁ is negative for one polarisation and positive for another, and that is the widest of several such stretches. But to count as hyperbolic it has to be larger in size than ε₂ in both, and no such range is 0.05 eV wide. Within that stretch it comes nearest at 6.74 eV, where ε is −0.26 + 4.2i along b and 0.26 + 4.2i at 17° from a."]}, "run_times": {"this_property": ["r²SCAN single point with independent-particle optics (11 atoms, 324 k-points, 162-point k-mesh for the optics, 151 bands, k·p interpolation between the k-points): 49 s on 16 vCPUs (AMD EPYC)."]}}